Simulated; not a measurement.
{"formula": "YSc2Ag2", "space_group": "Cmcm", "property": "plasma frequency and Fermi velocity", "method": {"name": "r²SCAN", "program": "The DFT code and BoltzTraP2 26.3.1", "known_error": "In our tests on 28 metals, its plasma frequencies missed the measured ones by 13% in the median and were mostly too high, most of all in the magnets Fe and FeSn, at 1.7 and 2.6 times the measured."}, "notes": ["BoltzTraP2 interpolated the bands from 3360 irreducible k-points. The sums over the Fermi surface are at 300 K, without spin–orbit coupling. The plasma frequency is Drude's, unscreened. All electrons are taken to have one mean free path λ, which isn't calculated. Correlations that make electrons heavier are left out."], "structure": {"cell": {"a": 3.481, "b": 25.688, "c": 5.036}, "sites": [["Y", "4c", 0, 0.1448, 0.25], ["Sc", "4c", 0, 0.7659, 0.25], ["Sc", "4c", 0, 0.9529, 0.25], ["Ag", "4c", 0, 0.3581, 0.25], ["Ag", "4c", 0, 0.5427, 0.25]], "relaxed_in": "r²SCAN", "starting_structure": "a calculated one from the Alexandria database"}, "values": {"plasma_frequency_eV": 3.38, "rms_fermi_velocity_1e5_m_per_s": 3.12, "resistivity_times_mean_free_path_1e-16_ohm_m2": 14.8, "lowest_plasma_frequency_eV": 2.6, "highest_plasma_frequency_eV": 3.86, "resistivity_times_mean_free_path_along_best_axis_1e-16_ohm_m2": 12.5, "resistivity_times_mean_free_path_along_worst_axis_1e-16_ohm_m2": 22.7}, "ground_state": {"method": "r²SCAN", "program": "dft", "energy_above_hull_meV_per_atom": 47, "magnetic_order": "none"}, "notes_on_the_results": {"notes": ["The plasma frequency is 3.86 eV along a, 3.55 along c and 2.60 along b, with a root mean square of 3.38. On their own k-mesh, these sums have 1.01 states per eV and atom at the Fermi level.", "The resistivity times λ is 12.5 × 10⁻¹⁶ Ω m² along c, 12.8 along a and 22.7 along b, with a harmonic mean of 14.8."]}, "run_times": {"this_property": ["r²SCAN single point with band energies, 12 runs (10 atoms, 336 k-points): from 12 s (bands at 80 k-points) to 38 s (bands at 1,120 k-points) on 16 vCPUs (AMD EPYC), summing to 4.8 min.", "BoltzTraP2, band interpolation and Boltzmann transport, 4 runs (10 atoms, 10 bands): from 4 s (80 irreducible k-points) to 9 s (1,295 irreducible k-points) on 4 vCPUs (AMD EPYC), summing to 21 s.", "BoltzTraP2, band interpolation and Boltzmann transport (10 atoms, 10 bands, 3,360 irreducible k-points): 54 s on 32 vCPUs (AMD EPYC).", "Together these used 1.8 vCPU-hours."]}}